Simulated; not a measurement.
{"formula": "Y3GeS6", "space_group": "Cmc2_1", "property": "Bader charges", "method": {"name": "r²SCAN, with Bader's analysis of the density", "program": "our DFT code", "known_error": "In our tests on over 100 crystals, our DFT code's and VASP's mean charges of an element differed by 0.01 e in the median, and by about 0.3 e at most, in perchlorates, where our DFT code's match a calculation with all the electrons."}, "notes": ["Sites are numbered by element in the order of the structure's list, and are given only where an element's atoms differ by 0.05 e or more.", "A Bader charge is not an oxidation state: in a salt it's usually smaller, and in an alloy it also counts how the atoms share the space.", "Our own script averages the atoms' charges, and gives any maximum of the density on a bond between two like atoms of a non-metal or metalloid to those atoms.", "Electrons between the atoms, as in an electride, count as an atom's unless the density has a maximum there."], "values": {"mean_charges_e": {"Y": 2.04, "Ge": 1.1, "S": -1.2}, "charges_of_unlike_sites_e": {"S1": -1.11, "S2": -1.17, "S3": -1.34, "S4": -1.12}, "mean_basin_volumes_Å3": {"Y": 14.8, "Ge": 16.8, "S": 28.6}}, "structure": {"cell": {"a": 10.663, "b": 13.276, "c": 6.574}, "sites": [["Y", "4a", 0, 0.0981, 0], ["Y", "8b", 0.1854, 0.4006, 0.0806], ["Ge", "4a", 0, 0.2999, 0.6233], ["S", "4a", 0, 0.283, 0.2501], ["S", "4a", 0, 0.4624, 0.7748], ["S", "8b", 0.1622, 0.0294, 0.2894], ["S", "8b", 0.1675, 0.2325, 0.8033]], "relaxed_in": "r²SCAN", "starting_structure": "a calculated one from the Alexandria database"}, "ground_state": {"method": "r²SCAN", "program": "our DFT code", "energy_above_hull_meV_per_atom": 81, "magnetic_order": "none"}, "run_times": {"this_property": ["Our DFT code, r²SCAN single point with Bader charges (20 atoms, 200 k-points): 35 s on 16 vCPUs (Intel Xeon)."]}}